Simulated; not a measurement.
{"formula": "BaGa2As", "space_group": "Cm", "property": "orbital make-up of the electronic states", "method": {"name": "r²SCAN+rVV10, with Löwdin's projections of the states", "program": "our DFT code", "known_error": "In our tests on 61 crystals, our DFT code and VASP agreed within 0.05 eV on a centre and 1 point on a share nine times in ten, but another choice of orbitals often changes a share by 10 to 60% of itself, and typically moves a centre by 0.1 eV, or by 0.3 for an early metal's d and 0.7 for a metal's p."}, "notes": ["Our DFT code projects the states on free atoms' orbitals, made orthogonal by Löwdin's method, and our own script averages over energy, so counts and shares are approximate.", "A shell's centre is the mean energy of the middle 80% of its filled states, over all its element's atoms, and its marks are the means around their 10% and 90% points. Its count includes its share of the bonds, so a formally empty shell has one too.", "Energies are from the Fermi level, and states are counted down to −17 eV. A shell may have gaps between its marks, so its centre is a mean and needn't be a level. Weight in a distant band can pull a mark far out, and the centre too.", "Densities of states are of both spins, and are converged to about 5%, except beside narrow peaks and in dips. Those at the Fermi level are averaged over about 0.1 eV, so beside a steep edge they take in its tail.", "The rest of the states lies in shells that aren't named, such as most elements' outer s, or in no orbital, as between the atoms. Most metals' empty p shells aren't projected on, so their neighbours' counts and shares take in part of that weight.", "The empty d shell of Ba is projected on for the shares, and not for the counts.", "The d shell of Ba is wide enough to take in part of the neighbours' states, so its weight at the Fermi level can be too high.", "These states are calculated without spin–orbit coupling, which would split Ba 5p."], "values": {"filled_shells": {"Ba 5p": {"electrons_per_atom": 5.9, "centre_eV": -13.94, "lower_mark_eV": -14.3, "upper_mark_eV": -12.6}, "Ga 4s": {"electrons_per_atom": 1.2, "centre_eV": -6.4, "lower_mark_eV": -9.9, "upper_mark_eV": -2.7}, "Ga 4p": {"electrons_per_atom": 2.2, "centre_eV": null, "lower_mark_eV": null, "upper_mark_eV": -0.8}, "As 4s": {"electrons_per_atom": 1.6, "centre_eV": -10.78, "lower_mark_eV": -12.5, "upper_mark_eV": -6.2}, "As 4p": {"electrons_per_atom": 4.0, "centre_eV": -2.85, "lower_mark_eV": -6.3, "upper_mark_eV": -1.1}}, "states_at_the_fermi_level_per_eV_per_atom": 0.071, "mean_states_per_eV_per_atom_in_ranges_from_the_fermi_level": {"−1.5 to 0 eV": 0.35, "−0.3 to 0 eV": 0.11, "0 to 0.3 eV": 0.091, "0 to 1.5 eV": 0.34}, "shares_at_the_fermi_level_percent": {"Ga 4p": 46, "Ba 5d": 23, "As 4p": 15, "Ga 4s": 9, "As 4s": 3, "the rest": 5}, "states_at_the_fermi_level_per_eV_per_atom_of_its_element": {"Ba 5d": 0.065, "Ga 4s": 0.012, "Ga 4p": 0.065, "As 4s": 0.007, "As 4p": 0.043}}, "structure": {"cell": {"a": 11.807, "b": 4.318, "c": 8.753, "beta": 115.64}, "sites": [["Ba", "2a", 0, 0, 0], ["Ba", "2a", 0.0585, 0, 0.4934], ["Ga", "2a", 0.2569, 0, 0.8717], ["Ga", "2a", 0.3849, 0, 0.6729], ["Ga", "2a", 0.6383, 0, 0.8409], ["Ga", "2a", 0.7536, 0, 0.1869], ["As", "2a", 0.3806, 0, 0.1884], ["As", "2a", 0.7799, 0, 0.498]], "relaxed_in": "r²SCAN+rVV10", "starting_structure": "a calculated one from the Alexandria database"}, "ground_state": {"method": "r²SCAN+rVV10", "program": "our DFT code", "energy_above_hull_meV_per_atom": 98, "magnetic_order": "none"}, "notes_on_the_results": {"notes": ["Part of Ga 4p lies far down, among the s bands, which pull its lower mark down to −10.6 eV, and can pull its centre too, which comes out at −3.40 eV, so neither is given as a value.", "Within 1.5 eV of the Fermi level the density of states, per eV and atom and averaged over about 0.1 eV, is highest (0.60) at the upper end of that range. Within 1.5 eV of the Fermi level it is lowest (0.065) at +0.05 eV."]}, "run_times": {"this_property": ["Our DFT code, r²SCAN+rVV10 single point with density of states, 2 runs (8 atoms, 9×9×9 k-mesh, 17×17×17 k-mesh for the density of states): 2.7 to 7.6 min each on 16 vCPUs.", "Of these, the runs added for the analysis of the shells (methods run: r²SCAN+rVV10) used 44 vCPU-minutes.", "Of these, the runs added for the analysis of the Fermi level (methods run: r²SCAN+rVV10) used 2.0 vCPU-hours.", "A calculation may also rest on runs that weren't added for it."]}}